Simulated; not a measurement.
{"formula": "Sr4Zn3Al", "space_group": "Pmm2", "property": "magnetic ground state among collinear orders", "method": {"name": "r²SCAN", "program": "dft", "known_error": "On metals with no moment on V to Ni or in an f shell in our tests, it told rightly whether a magnet has a net moment or is an antiferromagnet in 4 of 7, gave moments to 7 of 18 that have no magnetic order, and made weak magnets' moments several times too large. Its competing phases and elements may have used one too. Put on one zero, their energies agreed within 0.13 meV per atom in nine of ten, but about one magnetic run in fifty ended in another state."}, "notes": ["The moments are spins alone, and a site's is that within a sphere whose radius is about 0.4 of its atom's shortest bond.", "A label such as Sr2 counts that element's sites, in the structure's order.", "This is the lowest state found from seven collinear starts."], "caution": "Some of these results are doubtful; see the notes after them.", "values": {"magnetic_order": "ferromagnetic", "kind_of_order_is_decided_in_this_method": false, "net_moment_μB_per_formula_unit": 0.73, "magnetisation_T": 0.034, "site_moments_μB": {"Sr2": 0.04, "Sr3": 0.04, "Sr4": 0.03}, "spin_polarisation_at_fermi_level_percent": -1}, "structure": {"cell": {"a": 4.597, "b": 4.982, "c": 11.131}, "sites": [["Sr", "1a", 0, 0, 0], ["Sr", "1b", 0, 0.5, 0.4968], ["Sr", "1c", 0.5, 0, 0.2919], ["Sr", "1d", 0.5, 0.5, 0.7867], ["Zn", "1a", 0, 0, 0.6906], ["Zn", "1b", 0, 0.5, 0.1927], ["Zn", "1c", 0.5, 0, 0.5946], ["Al", "1d", 0.5, 0.5, 0.0966]], "relaxed_in": "r²SCAN", "starting_structure": "a calculated one from the Alexandria database"}, "ground_state": {"method": "r²SCAN", "program": "dft", "energy_above_hull_meV_per_atom": 19}, "notes_on_the_results": {"notes": ["Its moments are too faint for the states to be ranked, so the kind of order isn't decided.", "The polarisation is averaged over about 0.1 eV, and is negative since it favours the minority spin.", "DFT often gives a metal weak moments that the real one lacks, so this one's may not be real."]}}